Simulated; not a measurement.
{"formula": "SrMg2S3", "space_group": "P-3m1", "property": "point defect", "of": {"defect": "Ho on Sr's site"}, "method": {"name": "HSE06 supercell at one k-point, with the atoms held where r²SCAN left them after a search in PBEsol, and corrected for its size, with the 4f electrons of Ho held in the core, as many as Ho³⁺ has", "program": "VASP 6.6.1, with our DFT code for the band gap and the permittivities, and pydefect 0.10.1 for the correction", "known_error": "This sort of defect wasn't checked systematically, but donors' levels deeper than 0.1 eV were 0.3 eV from measured ones on average, and anion vacancies' 0.5 eV; any level at which the 4f shell of Ho gains or loses an electron is missing, and so is any charge that needs one."}, "notes": ["Charges from +1 to −1 were calculated, in a supercell of 54 atoms whose images lie 11.6 Å apart. There, at one mean-value k-point, away from Γ, VASP relaxed ten defect structures with PBEsol, and then, with r²SCAN, the best at each charge that the defect held. A relaxation stops, often at its first step in the second functional, once it is predicted to gain under 4 meV more in the first or 8 meV in the second, and that gain is counted. One that runs out of steps may have up to 50 meV left. The size correction (after Kumagai and Oba) uses a static permittivity of 13.7 to 15.2 by axis.", "The 4f electrons of Ho are held in the core, so any band edge, level or trapping that they would bring is left out.", "Only the nearest neighbours are listed, so longer bonds may be left out.", "The remaining notes are on the crystal's structure and ground state.", "The gap in r²SCAN is typically 20 to 30% too narrow, by our tests."], "caution": "Some of these results are doubtful; see the notes after them.", "values": {"host_band_gap_eV": 3.54, "stable_charges": [1, 0], "further_charges_may_be_stable": true, "transition_levels": [{"charges": "+1/0", "above_valence_band_eV": null, "below_conduction_band_eV": null}]}, "structure": {"cell": {"a": 3.875, "c": 9.542}, "sites": [["Sr", "1a", 0, 0, 0], ["Mg", "2d", "1/3", "2/3", 0.3461], ["S", "1b", 0, 0, 0.5], ["S", "2d", "1/3", "2/3", 0.8029]], "relaxed_in": "r²SCAN", "starting_structure": "a calculated one from the Open Quantum Materials Database"}, "ground_state": {"method": "r²SCAN", "program": "our DFT code", "energy_above_hull_meV_per_atom": 76, "magnetic_order": "none"}, "notes_on_the_results": {"notes": ["VASP then ran HSE06 on four of the defect's structures and on the perfect cell, with the atoms held. Those are the states that were stable in r²SCAN or might become so, and the hybrid hasn't tested any other charge. The valence-band top is the perfect cell's highest level, moved by r²SCAN's step from its k-point to the true top, and the gap of 3.5 eV is HSE06's by our DFT code.", "As the Fermi level rises through the gap, the defect's charge goes from +1 to 0. (+1/0) isn't settled: at a charge of 0, the study in r²SCAN, with self-interaction taken out, traps its electron, and the hybrid binds it less than that study does, and by under 0.6 eV if at all, on a structure from that study. Whatever that state's energy, the charges +1 and −1 cross 3.47 eV above the valence-band top and 0.07 eV below the conduction-band bottom, so the donor level is at least that deep. It isn't known whether the defect can turn negative.", "Counting from the valence-band top, the study from r²SCAN's energies, in the same gap, has (+1/0) at 3.04 eV. That study's energy at a charge of 0 isn't plain r²SCAN's, whose self-interaction tends to spread a carrier. The trapped electron's energy is taken from its orbital, as calculated in the same structure without that carrier.", "At a charge of +1, it has 6 S at 2.75 Å, where Sr had 6 S at 2.92 Å.", "With self-interaction taken out, the study in r²SCAN traps an electron 0.49 eV from the conduction-band bottom, at a charge of 0. Methods can differ by half an eV or more on such a carrier, even on one structure.", "These further numbers aren't settled. A state at a charge of 0 isn't counted, since a carrier is bound less than in r²SCAN with its self-interaction taken out. If it is counted, then by HSE06's own states, at +1, 0 and −1, (+1/0) lies 0.25 eV below the conduction-band bottom.", "No starting structure put a second electron into the first one's distortion, so a state with two may lie lower than any here, which would deepen its level or add one.", "HSE06 often makes so wide a gap too narrow, by a few tenths of an eV or, in the widest, by over 2 eV, so levels may lie further from one edge or both than is given, and one just inside the true gap may be missed."]}, "run_times": {"this_property": ["Our DFT code, r²SCAN single point (6 atoms, 72 k-points): 7 s on 4 vCPUs (Intel Xeon).", "Our DFT code, HSE06 single point with band energies (6 atoms, 50 k-points, bands at 2 k-points): 9 s on 16 vCPUs (AMD EPYC).", "Our DFT code, r²SCAN single point with band energies (6 atoms, 144 k-points, bands at 4 k-points): 8 s on 4 vCPUs (Intel Xeon).", "Our DFT code, r²SCAN DFPT Γ-point phonons, permittivity and Born charges with their ground state (6 atoms, 72 k-points, further k-points of its own for the field's response): 21 s on 4 vCPUs (Intel Xeon).", "pydefect, finite-size charge corrections, 17 runs: 2 to 4 s each on 4 vCPUs (AMD EPYC), summing to 47 s.", "Its runs, timed or not, include those on the perfect crystal, and the semilocal search for the defect's structures."]}}